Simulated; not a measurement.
{"conductor": "MoSi2 (C11b)", "boundary": "(109)[010] symmetric tilt boundary", "disorientation_deg": 30, "series": ["The resistance of grain boundaries in MoSi2 (C11b): symmetric tilt about [010]", "The resistance of the (109)[010] symmetric tilt boundary in C11b conductors"], "method": "Landauer transmission at zero bias between two semi-infinite perfect crystals, from plane-wave PAW DFT in our DFT code, in r²SCAN, PBEsol and LAK (the meta-GGA of Lebeda, Aschebrock and Kümmel), all on one structure. The junction's potential comes from a slab of 249 atoms, with about 25 Å or more of each crystal, k-points that span 57 Å or more, Fermi–Dirac occupations at 300 K and no search for lower electronic states. Each crystal's potential comes from a bulk run of its own. The plane waves fade out smoothly around 450 eV in r²SCAN, 300 eV in PBEsol and 570 eV in LAK. The conductance per area, G, is averaged over the electrons' energies at 300 K, with the atoms at rest, and is summed over 690 inequivalent k-points in r²SCAN, which the program refined. With G₁ and G₂ the perfect crystals' ballistic conductances, the specific resistance is 1/G − (1/G₁ + 1/G₂)/2, a formula that takes the arriving electrons' directions to be randomised. 1 fΩ m² is 10⁻¹⁵ Ω m². In r²SCAN, PBEsol and LAK we left out the program's second self-consistent run, at 300 K and on refined k-points.", "structure_found_by": "The clean boundary is flat, ordered and at 0 K. 1,247 trials on interatomic potentials, ranked by the learned potential PET-MAD, proposed its forms, at the crystal's own composition. r²SCAN relaxed the best in a periodic bicrystal, whose boundaries are about 13 Å apart, and this is the lowest that ended soundly, or the simplest that ties with it. It was then set between two perfect crystals at r²SCAN's lattice, which were held at the offset of that bicrystal's grains, and r²SCAN relaxed the 20 Å between them again, in a slab with about 7 Å or more of each.", "tests": "On 15 ordered grain boundaries in 11 conductors, 25 Å of each crystal in the slab changed the resistance by at most 0.5%. Relaxing a region about 10 Å thicker around each of those boundaries changed its resistance by at most 2%. As a second code, SIESTA with TBtrans repeated 200 of our smaller ordered boundaries in PBEsol, on the same structures and by the same formula. Of those, 95 had a guest, and 183 were drawn at random. It gave no result on 2 more. Our DFT code's whole resistance differed from SIESTA's by a median 1.3%, and by at most 20%.", "lab_check": "We found no usable measurement of the resistance of a boundary or fault in such a compound. On elemental metals' clean boundaries this method missed its lab check, as in earlier studies, since real polycrystals resisted up to several times as much.", "doubts": ["Some of these results are doubtful; see the notes after them."], "results": {"r²SCAN": {"specific_resistance_fOhm_m2": 8.94, "conductance_per_fOhm_m2": 0.06006, "perfect_crystal's_ballistic_conductance_per_fOhm_m2": 0.13, "percent_of_channels_reflected": 53.7, "program's_estimate_of_the_k_sum's_error_in_the_conductance_percent": 1.0}, "PBEsol": {"specific_resistance_fOhm_m2": 7.75, "conductance_per_fOhm_m2": 0.06918, "perfect_crystal's_ballistic_conductance_per_fOhm_m2": 0.149, "percent_of_channels_reflected": 53.6, "program's_estimate_of_the_k_sum's_error_in_the_conductance_percent": 0.7}, "LAK": {"specific_resistance_fOhm_m2": 10.4, "conductance_per_fOhm_m2": 0.05171, "perfect_crystal's_ballistic_conductance_per_fOhm_m2": 0.112, "percent_of_channels_reflected": 53.9, "program's_estimate_of_the_k_sum's_error_in_the_conductance_percent": 1.0}}, "range_across_methods_as_percent_of_their_mean": 29.6, "resistivity_that_one_such_boundary_across_a_line_every_10_nm_would_add_uOhm_cm": {"r²SCAN": 89.4, "PBEsol": 77.5, "LAK": 104}, "copper_calculated_likewise": {"boundary": "Σ5 (210)[001] symmetric tilt boundary", "specific_resistance_fOhm_m2": {"r²SCAN": 0.142, "PBEsol": 0.14, "LAK": 0.146}, "this_boundary's_over_that": {"r²SCAN": 63, "PBEsol": 55, "LAK": 71}}, "the_boundary": {"about": "In r²SCAN, for the clean boundary in the periodic bicrystal. A bond joins unlike atoms within 3.28 Å. An atom is disturbed if its neighbours lie, as a root mean square, over a tenth of the shortest bond from their places in either grain.", "lattice_constants_A": [3.202, 3.202, 7.818], "energy_J_m2": 1.948, "excess_volume_A3_per_A2": 0.25, "repeat's_area_A2": 47.8, "the_boundary's_plane_is": "no mirror or glide plane", "disturbed_atoms_per_nm2": 39.7, "net_bonds_missing_per_nm2": 18.8, "shortest_distances_A": {"bicrystal": {"Mo–Mo": 3.09, "Mo–Si": 2.34, "Si–Si": 2.28}, "bulk": {"Mo–Mo": 3.2, "Mo–Si": 2.6, "Si–Si": 2.58}}}, "its_electrons": {"method": "r²SCAN", "percent_reflected_at_0.15_eV_below_the_Fermi_level_at_it_and_0.15_eV_above": [55, 54, 56], "least_and_most_Bader_charge_e": {"between_the_crystals": {"Si": [-0.26, 0.05], "Mo": [0.0, 0.31]}, "in_the_lower_crystal": {"Mo": 0.15, "Si": -0.08}}}, "structure": {"repeat_in_the_plane_A": [[3.2018, 0.0, 0.0], [-1.6009, 14.9289, 0.0]], "lower_crystal": {"fills_the_heights_below_A": 3.105, "vectors_A": [[3.2018, 0.0, 0.0], [1.6009, 14.9289, 0.0], [0.0, -3.0901, 0.8384]], "atoms_A": [["Mo", 1.601, 2.548, 1.009], ["Si", 1.601, 3.235, 3.539], ["Si", 1.601, 3.909, 6.024]]}, "atoms_between_A": [["Si", 1.601, 13.181, 3.51], ["Mo", 0.0, 8.201, 3.522], ["Si", 1.601, 3.237, 3.541], ["Si", 1.601, 10.089, 4.345], ["Mo", 0.0, 5.12, 4.367], ["Si", 1.601, 0.148, 4.377], ["Si", 1.601, 7.002, 5.196], ["Mo", 0.0, 2.028, 5.213], ["Si", 0.0, 11.98, 5.214], ["Si", 1.601, 3.92, 6.033], ["Mo", 1.601, 13.876, 6.043], ["Si", 0.0, 8.893, 6.059], ["Mo", 1.601, 10.775, 6.862], ["Si", 1.601, 0.83, 6.872], ["Si", 0.0, 5.819, 6.902], ["Si", 0.0, 12.647, 7.703], ["Mo", 1.601, 7.691, 7.726], ["Si", 0.0, 2.732, 7.74], ["Si", 0.0, 9.55, 8.555], ["Si", 1.601, 14.53, 8.547], ["Mo", 1.601, 4.608, 8.551], ["Si", 1.601, 11.426, 9.374], ["Si", 0.0, 6.507, 9.41], ["Mo", 1.601, 1.505, 9.453], ["Mo", 0.0, 13.31, 10.193], ["Si", 0.0, 3.466, 10.212], ["Si", 1.601, 8.419, 10.332], ["Si", 0.0, 0.26, 10.942], ["Mo", 0.0, 10.32, 11.007], ["Si", 1.601, 5.337, 11.155], ["Si", 1.601, 12.06, 11.797], ["Mo", 0.0, 7.185, 11.936], ["Si", 1.601, 2.319, 11.937], ["Mo", 0.0, 4.064, 12.69], ["Si", 1.601, 14.347, 13.065], ["Si", 0.0, 9.387, 13.303], ["Mo", 0.0, 12.354, 13.795], ["Si", 1.601, 7.431, 13.813], ["Si", 0.0, 2.083, 13.925], ["Si", 0.0, 5.613, 14.59], ["Si", 1.601, 10.571, 14.731], ["Mo", 1.601, 0.424, 14.775], ["Mo", 1.601, 3.604, 15.454], ["Si", 1.601, 13.531, 15.534], ["Si", 0.0, 8.656, 15.64], ["Mo", 1.601, 6.777, 16.27], ["Si", 0.0, 1.754, 16.376], ["Si", 0.0, 11.712, 16.401], ["Si", 0.0, 4.825, 17.09], ["Mo", 1.601, 9.833, 17.217], ["Si", 0.0, 14.774, 17.238], ["Si", 1.601, 2.963, 18.008], ["Si", 0.0, 7.933, 18.042], ["Mo", 1.601, 12.883, 18.048], ["Si", 1.601, 6.022, 18.853], ["Mo", 0.0, 1.066, 18.872], ["Si", 0.0, 11.024, 18.894], ["Si", 0.0, 14.121, 19.711], ["Mo", 0.0, 4.163, 19.674], ["Si", 1.601, 9.127, 19.743], ["Si", 1.601, 2.281, 20.525], ["Mo", 0.0, 7.237, 20.522], ["Si", 1.601, 12.221, 20.578], ["Si", 1.601, 5.354, 21.361], ["Mo", 0.0, 10.331, 21.387], ["Si", 0.0, 0.387, 21.408], ["Si", 1.601, 8.444, 22.214], ["Mo", 0.0, 13.421, 22.222], ["Si", 0.0, 3.469, 22.235]], "upper_crystal": {"fills_the_heights_above_A": 22.642, "vectors_A": [[-3.2018, 0.0, 0.0], [-1.6009, -14.9289, 0.0], [0.0, 3.0901, 0.8384]], "atoms_A": [["Mo", 0.0, 12.38, 13.839], ["Si", 0.0, 11.694, 16.369], ["Si", 0.0, 11.02, 18.854]]}}, "notes_on_the_results": {"doubts": ["In r²SCAN, PBEsol and LAK: a crystal has few channels. ", "In the transmission's longer slab r²SCAN leaves a force of 0.15 eV/Å on a relaxed atom."]}, "run_times": ["r²SCAN relaxation between two leads, in our DFT code (117 atoms): 15 s on one H200.", "r²SCAN transmission in our DFT code (249 atoms): 226 s on one H100.", "PBEsol transmission in our DFT code (249 atoms): 206 s on one H100.", "LAK transmission in our DFT code (249 atoms): 316 s on one H100."]}